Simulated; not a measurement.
{"formula": "FeSb2O4", "space_group": "P4_2/mbc", "property": "infrared spectrum", "method": {"name": "r²SCAN+U (U = 2.5 eV on Fe), from the harmonic vibrations at Γ and the Born charges, with those charges from Berry phases, and with the electronic permittivity in HSE06", "program": "dft", "known_error": "In our tests of r²SCAN on 200 measured infrared and Raman lines of 41 crystals, half of the frequencies were within 1.6% and nine in ten within 7%, soft ones worst, but no intensity was compared with a measurement; none of those tests was on a magnet."}, "notes": ["By symmetry, the optical modes are 5A1g + 7B1g + 5B2g + 9Eg, seen in Raman spectra alone; 4A2u + 12Eu, seen in infrared spectra alone; and 3A1u + 7A2g + 5B1u + 3B2u, seen in neither.", "Only a few kinds of bond are examined in naming a mode's motion, so it may also stretch others.", "The lines are at their harmonic, transverse frequencies, and a negative one is imaginary. Stability away from Γ wasn't calculated. Intensities are areas, averaged over directions and for a mole of the formula as it's written. A relative one has the largest as 100, and is null where symmetry forbids the line. Brackets give the direction of the field that is absorbed. Only the main shares of the kinetic energy are given.", "The values leave out spin–orbit coupling.", "The remaining notes are on the crystal's structure and ground state.", "In our tests on oxides, the gap in r²SCAN with a U missed measured ones by 0.5 eV on average, and was about as often too wide as too narrow.", "r²SCAN+U can choose the wrong magnetic order, or give one to a crystal that really has none."], "caution": "Some of these results are doubtful; see the notes after them.", "structure": {"cell": {"a": 8.694, "c": 5.916}, "sites": [["Fe", "4d", 0, 0.5, 0.25], ["Sb", "8h", 0.1661, 0.1768, 0], ["O", "8g", 0.1793, 0.6793, 0.25], ["O", "8h", 0.1398, 0.3987, 0]], "relaxed_in": "r²SCAN+U (U = 2.5 eV on Fe)", "starting_structure": "a measured one from the Crystallography Open Database"}, "values": {"infrared_active_lines": 16, "strongest_line_cm-1": null, "as_calculated_for_the_unstable_structure": {"strongest_line_cm-1": 565, "its_intensity_km_per_mol": 1442, "total_intensity_km_per_mol": 4785, "highest_polar_longitudinal_frequency_cm-1": 713, "lines": [{"frequency_cm-1": -77, "symmetry": "Eg", "relative_intensity": null, "raman_active": true, "kinetic_energy": "O 93%"}, {"frequency_cm-1": 49, "symmetry": "Eg", "relative_intensity": null, "raman_active": true, "kinetic_energy": "Sb 89%"}, {"frequency_cm-1": 52, "symmetry": "B1g", "relative_intensity": null, "raman_active": true, "kinetic_energy": "Sb 80%, O 20%"}, {"frequency_cm-1": 57, "symmetry": "B1u", "relative_intensity": null, "raman_active": false, "kinetic_energy": "Sb 74%, O 20%"}, {"frequency_cm-1": 75, "symmetry": "A2g", "relative_intensity": null, "raman_active": false, "kinetic_energy": "Sb 83%"}, {"frequency_cm-1": 79, "symmetry": "Eu (⊥ c)", "relative_intensity": 2, "raman_active": false, "kinetic_energy": "Sb 77%, O 16%"}, {"frequency_cm-1": 84, "symmetry": "Eu (⊥ c)", "relative_intensity": 0, "raman_active": false, "kinetic_energy": "Sb 57%, Fe 23%, O 19%"}, {"frequency_cm-1": 88, "symmetry": "A2g", "relative_intensity": null, "raman_active": false, "kinetic_energy": "Sb 82%, O 18%"}, {"frequency_cm-1": 91, "symmetry": "A2u (∥ c)", "relative_intensity": 3, "raman_active": false, "kinetic_energy": "O 48%, Fe 29%, Sb 23%"}, {"frequency_cm-1": 105, "symmetry": "B1u", "relative_intensity": null, "raman_active": false, "kinetic_energy": "O 51%, Fe 30%, Sb 18%"}, {"frequency_cm-1": 111, "symmetry": "A1g", "relative_intensity": null, "raman_active": true, "kinetic_energy": "Sb 87%"}, {"frequency_cm-1": 121, "symmetry": "B1g", "relative_intensity": null, "raman_active": true, "kinetic_energy": "Sb 92%"}, {"frequency_cm-1": 122, "symmetry": "B2g", "relative_intensity": null, "raman_active": true, "kinetic_energy": "Sb 84%, O 16%"}, {"frequency_cm-1": 133, "symmetry": "Eg", "relative_intensity": null, "raman_active": true, "kinetic_energy": "Fe 46%, Sb 37%, O 17%"}, {"frequency_cm-1": 135, "symmetry": "Eu (⊥ c)", "relative_intensity": 0, "raman_active": false, "kinetic_energy": "Sb 63%, O 32%"}, {"frequency_cm-1": 142, "symmetry": "B1u", "relative_intensity": null, "raman_active": false, "kinetic_energy": "O 58%, Fe 42%"}, {"frequency_cm-1": 144, "symmetry": "Eu (⊥ c)", "relative_intensity": 0, "raman_active": false, "kinetic_energy": "O 44%, Sb 36%, Fe 20%"}, {"frequency_cm-1": 161, "symmetry": "A1g", "relative_intensity": null, "raman_active": true, "kinetic_energy": "Sb 72%, O 28%"}, {"frequency_cm-1": 170, "symmetry": "A2u (∥ c)", "relative_intensity": 1, "raman_active": false, "kinetic_energy": "O 64%, Fe 33%"}, {"frequency_cm-1": 174, "symmetry": "B2g", "relative_intensity": null, "raman_active": true, "kinetic_energy": "Sb 83%, O 17%"}, {"frequency_cm-1": 182, "symmetry": "Eg", "relative_intensity": null, "raman_active": true, "kinetic_energy": "O 68%, Fe 20%"}, {"frequency_cm-1": 183, "symmetry": "A1u", "relative_intensity": null, "raman_active": false, "kinetic_energy": "Sb 86%"}, {"frequency_cm-1": 187, "symmetry": "A2g", "relative_intensity": null, "raman_active": false, "kinetic_energy": "O 67%, Fe 30%"}, {"frequency_cm-1": 195, "symmetry": "B2u", "relative_intensity": null, "raman_active": false, "kinetic_energy": "Sb 92%"}, {"frequency_cm-1": 199, "symmetry": "Eg", "relative_intensity": null, "raman_active": true, "kinetic_energy": "Fe 72%, O 24%"}, {"frequency_cm-1": 211, "symmetry": "B1g", "relative_intensity": null, "raman_active": true, "kinetic_energy": "Fe 59%, O 40%"}, {"frequency_cm-1": 222, "symmetry": "Eu (⊥ c)", "relative_intensity": 0, "raman_active": false, "kinetic_energy": "Fe 47%, Sb 34%, O 19%"}, {"frequency_cm-1": 233, "symmetry": "Eg", "relative_intensity": null, "raman_active": true, "kinetic_energy": "Fe 50%, Sb 38%"}, {"frequency_cm-1": 248, "symmetry": "Eu (⊥ c)", "relative_intensity": 2, "raman_active": false, "kinetic_energy": "O 54%, Fe 42%"}, {"frequency_cm-1": 249, "symmetry": "B1g", "relative_intensity": null, "raman_active": true, "kinetic_energy": "O 82%"}, {"frequency_cm-1": 283, "symmetry": "A2g", "relative_intensity": null, "raman_active": false, "kinetic_energy": "Fe 53%, O 37%"}, {"frequency_cm-1": 304, "symmetry": "A1g", "relative_intensity": null, "raman_active": true, "kinetic_energy": "O 74%, Sb 26%"}, {"frequency_cm-1": 309, "symmetry": "A2u (∥ c)", "relative_intensity": 34, "raman_active": false, "kinetic_energy": "O 77%, Fe 22%"}, {"frequency_cm-1": 311, "symmetry": "B1u", "relative_intensity": null, "raman_active": false, "kinetic_energy": "O 78%, Fe 22%"}, {"frequency_cm-1": 319, "symmetry": "Eu (⊥ c)", "relative_intensity": 27, "raman_active": false, "kinetic_energy": "O 83%"}, {"frequency_cm-1": 344, "symmetry": "B1g", "relative_intensity": null, "raman_active": true, "kinetic_energy": "O 62%, Fe 27%"}, {"frequency_cm-1": 344, "symmetry": "Eu (⊥ c)", "relative_intensity": 13, "raman_active": false, "kinetic_energy": "O 50%, Fe 30%, Sb 20%"}, {"frequency_cm-1": 356, "symmetry": "B2g", "relative_intensity": null, "raman_active": true, "kinetic_energy": "O 83%, Sb 17%"}, {"frequency_cm-1": 378, "symmetry": "A1u", "relative_intensity": null, "raman_active": false, "kinetic_energy": "O 88%"}, {"frequency_cm-1": 384, "symmetry": "A2g", "relative_intensity": null, "raman_active": false, "kinetic_energy": "O 82%"}, {"frequency_cm-1": 404, "symmetry": "Eg", "relative_intensity": null, "raman_active": true, "kinetic_energy": "O 88%"}, {"frequency_cm-1": 434, "symmetry": "B2u", "relative_intensity": null, "raman_active": false, "kinetic_energy": "O 100%"}, {"frequency_cm-1": 463, "symmetry": "Eu (⊥ c)", "relative_intensity": 67, "raman_active": false, "kinetic_energy": "O 87%", "motion": "stretches Sb–O"}, {"frequency_cm-1": 465, "symmetry": "A1g", "relative_intensity": null, "raman_active": true, "kinetic_energy": "O 89%", "motion": "stretches Sb–O"}, {"frequency_cm-1": 467, "symmetry": "Eg", "relative_intensity": null, "raman_active": true, "kinetic_energy": "O 96%"}, {"frequency_cm-1": 476, "symmetry": "B2u", "relative_intensity": null, "raman_active": false, "kinetic_energy": "O 92%"}, {"frequency_cm-1": 505, "symmetry": "A1u", "relative_intensity": null, "raman_active": false, "kinetic_energy": "O 98%"}, {"frequency_cm-1": 520, "symmetry": "B2g", "relative_intensity": null, "raman_active": true, "kinetic_energy": "O 92%"}, {"frequency_cm-1": 561, "symmetry": "Eg", "relative_intensity": null, "raman_active": true, "kinetic_energy": "O 92%", "motion": "stretches Sb–O"}, {"frequency_cm-1": 563, "symmetry": "Eu (⊥ c)", "relative_intensity": 0, "raman_active": false, "kinetic_energy": "O 92%", "motion": "stretches Sb–O"}, {"frequency_cm-1": 564, "symmetry": "B1u", "relative_intensity": null, "raman_active": false, "kinetic_energy": "O 93%", "motion": "stretches Sb–O"}, {"frequency_cm-1": 565, "symmetry": "A2u (∥ c)", "relative_intensity": 100, "raman_active": false, "kinetic_energy": "O 93%", "motion": "stretches Sb–O"}, {"frequency_cm-1": 594, "symmetry": "A2g", "relative_intensity": null, "raman_active": false, "kinetic_energy": "O 92%", "motion": "stretches Sb–O"}, {"frequency_cm-1": 616, "symmetry": "B1g", "relative_intensity": null, "raman_active": true, "kinetic_energy": "O 94%", "motion": "stretches Sb–O"}, {"frequency_cm-1": 625, "symmetry": "Eu (⊥ c)", "relative_intensity": 71, "raman_active": false, "kinetic_energy": "O 92%", "motion": "stretches Sb–O"}, {"frequency_cm-1": 665, "symmetry": "A1g", "relative_intensity": null, "raman_active": true, "kinetic_energy": "O 95%", "motion": "stretches Sb–O"}, {"frequency_cm-1": 689, "symmetry": "B1g", "relative_intensity": null, "raman_active": true, "kinetic_energy": "O 94%", "motion": "stretches Sb–O"}, {"frequency_cm-1": 695, "symmetry": "Eu (⊥ c)", "relative_intensity": 9, "raman_active": false, "kinetic_energy": "O 94%", "motion": "stretches Sb–O"}, {"frequency_cm-1": 706, "symmetry": "B2g", "relative_intensity": null, "raman_active": true, "kinetic_energy": "O 92%", "motion": "stretches Sb–O"}, {"frequency_cm-1": 731, "symmetry": "A2g", "relative_intensity": null, "raman_active": false, "kinetic_energy": "O 93%", "motion": "stretches Sb–O"}]}}, "measured": ["The measured highest Raman-active phonon that isn't an LO mode is 709 cm⁻¹, by polarised Raman scattering, on a natural single crystal (Bahfenne et al., American Mineralogist, 2011).", "A measured frequency includes anharmonicity, which a harmonic one leaves out, and a mode that the measurement doesn't see can lie higher."], "ground_state": {"method": "r²SCAN+U", "program": "dft", "energy_above_hull_meV_per_atom": 0, "magnetic_order": "antiferromagnetic"}, "notes_on_the_results": {"notes": ["The field's k-mesh was a little too coarse. So HSE06's response is corrected by half of the change that PBEsol+U shows from that mesh to a converged one, since HSE06's electronic permittivity changed by about that share in our tests. Uncorrected, the mean electronic permittivity is 4.27. In our tests HSE06's electronic permittivity was 5% below the measured one in MnO, and 7 to 25% below PBEsol+U's in four oxides.", "No line or strength counts as a value, since the structure is unstable.", "The Born charges, as means over directions and each element's atoms, are 2.40 for Fe, 3.06 for Sb and −2.13 for O. A line's dipole needn't follow from the mean Born charges, since their principal values run from 2.20 to 3.50 for Sb and from −3.54 to −0.97 for O.", "An imaginary frequency means that in r²SCAN+U the crystal would distort along that vibration. Moving the atoms along the vibration at 77i cm⁻¹ would lower the space group to C2/c or P2_1/c, or further, depending on how its components are combined."]}, "run_times": {"this_property": ["r²SCAN+U finite-difference Γ-point phonons with their ground state (28 atoms, 45 k-points, spin-polarised): 29 min on 16 vCPUs (AMD EPYC).", "r²SCAN+U single point with Berry-phase polarisation, 14 runs (28 atoms, 80 k-points, spin-polarised): 3.4 to 8.5 min each on 16 vCPUs, summing to 85 min.", "HSE06 single point (28 atoms, 8 k-points, spin-polarised): 4.2 min on 16 vCPUs (Intel Xeon).", "HSE06 DFPT permittivity and Born charges with their ground state (28 atoms, 8 k-points, spin-polarised): 33 min on 32 vCPUs (Intel Xeon).", "PBEsol+U single point, 3 runs (28 atoms, spin-polarised): from 20 s (24 k-points) to 54 s (90 k-points) on 4 vCPUs (AMD EPYC), summing to 95 s.", "PBEsol+U search for the lowest filling of the orbitals (28 atoms, 8 k-points, spin-polarised, light settings): 49 s on 4 vCPUs (AMD EPYC).", "PBEsol+U single point with band energies, 2 runs (28 atoms, 90 k-points, spin-polarised): 39 s (bands at 5 k-points) and 58 s (bands at 58 k-points) on 16 vCPUs (AMD EPYC).", "PBEsol+U DFPT permittivity and Born charges with their ground state, 2 runs (28 atoms, spin-polarised): 2.5 min (8 k-points) and 4.8 min (45 k-points, 96-point k-mesh for the field's response in a reduced basis) on 16 vCPUs.", "Together these used 52 vCPU-hours."]}}